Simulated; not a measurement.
{"formula": "ThCu2P2", "space_group": "P-3m1", "property": "orbital make-up of the electronic states", "method": {"name": "r²SCAN, with Löwdin's projections of the states", "program": "our DFT code", "known_error": "In our tests on 61 crystals, our DFT code and VASP agreed within 0.05 eV on a centre and 1 point on a share nine times in ten, but another choice of orbitals often changes a share by 10 to 60% of itself, and typically moves a centre by 0.1 eV, or by 0.3 for an early metal's d and 0.7 for a metal's p."}, "notes": ["Our DFT code projects the states on free atoms' orbitals, made orthogonal by Löwdin's method, and our own script averages over energy, so counts and shares are approximate.", "A shell's centre is the mean energy of the middle 80% of its filled states, over all its element's atoms, and its marks are the means around their 10% and 90% points. Its count includes its share of the bonds, so a formally empty shell has one too.", "Energies are from the valence-band top, and states are counted down to −12 eV, or −17 for Th 6d and P 3p. A shell may have gaps between its marks, so its centre is a mean and needn't be a level. Weight in a distant band can pull a mark far out, and the centre too.", "The shares of the highest filled and the lowest empty state are means over any states that are degenerate with them. Those within 0.3 eV can differ, since a flatter band nearby can outweigh that state.", "In reality the 5f states of Th are much changed by spin–orbit coupling and by correlation, which are left out, so their figures are only a rough guide.", "The rest of the states lies in shells that aren't named, such as most elements' outer s, or in no orbital, as between the atoms. Most metals' empty p shells aren't projected on, so their neighbours' counts and shares take in part of that weight.", "The d shell of Th is wide enough to take in part of the neighbours' states, so its weight in the filled states can be too high.", "The f shell of Th is empty in the free atom, so its count is mixed in from other states, and its weight in the filled states depends much on the projection.", "r²SCAN puts the empty f levels of Th too low, so their share of the lowest empty states can be too high.", "These states are calculated without spin–orbit coupling, which would split Th 5f and Th 6d.", "The remaining notes are on the crystal's structure and ground state.", "A real form can lie above another if it is made at high pressure or temperature. DFT can also misrank two forms, as r²SCAN puts rutile above anatase, and hcp Co above bcc."], "caution": "The crystal's structure or ground state is in some doubt; see the notes after the results.", "values": {"filled_shells": {"Th 6d": {"electrons_per_atom": 2.7, "centre_eV": null, "lower_mark_eV": null, "upper_mark_eV": -1.0}, "Th 5f": {"electrons_per_atom": 0.6, "centre_eV": -2.02, "lower_mark_eV": -5.7, "upper_mark_eV": -0.5}, "Cu 3d": {"electrons_per_atom": 9.7, "centre_eV": -3.16, "lower_mark_eV": -4.4, "upper_mark_eV": -1.7}, "P 3p": {"electrons_per_atom": 4.0, "centre_eV": -3.51, "lower_mark_eV": -5.6, "upper_mark_eV": -0.9}}, "shares_within_0.3_eV_of_the_valence_band_top_percent": {"P 3p": 43, "Cu 3d": 26, "Th 5f": 21, "Th 6d": 7, "the rest": 4}, "shares_within_0.3_eV_of_the_conduction_band_bottom_percent": {"Th 6d": 57, "P 3p": 14, "Cu 3d": 13, "Th 5f": 6, "the rest": 9}, "shares_of_the_highest_filled_state_percent": {"P 3p": 45, "Th 5f": 28, "Cu 3d": 25, "the rest": 2}, "shares_of_the_lowest_empty_state_percent": {"Th 6d": 65, "Cu 3d": 15, "P 3p": 11, "the rest": 9}}, "structure": {"cell": {"a": 4.008, "c": 6.491}, "sites": [["Th", "1a", 0, 0, 0], ["Cu", "2d", "1/3", "2/3", 0.3642], ["P", "2d", "1/3", "2/3", 0.7312]], "relaxed_in": "r²SCAN", "starting_structure": "a measured one from the Crystallography Open Database"}, "ground_state": {"method": "r²SCAN", "program": "our DFT code", "energy_above_hull_meV_per_atom": 27, "magnetic_order": "none"}, "notes_on_the_results": {"notes": ["Part of Th 6d lies far down, among the s bands, which pull its lower mark down to −9.7 eV, and can pull its centre too, which comes out at −3.67 eV, so neither is given as a value.", "The remaining notes are on the crystal's structure and ground state.", "The crystal lies 27 meV per atom above another structure of this formula, one from Alexandria in space group Pnma.", "In r²SCAN, a gap as narrow as this crystal's is often half the real one, or less."]}, "run_times": {"this_property": ["Our DFT code, r²SCAN single point with density of states (5 atoms, 405 k-points, 2,304-point k-mesh for the density of states): 20 s on 4 vCPUs (AMD EPYC)."]}}